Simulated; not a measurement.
{"material": "amorphous SiO₂/largely crystalline HfO₂ with an oxide layer of Sm", "family": "dipole layers between amorphous silica and largely crystalline hafnia", "design": {"dopant": "Sm", "codopant": null, "share": 50}, "added_cations_1e14_per_cm2": {"Sm": 7.26}, "method": "Learned potentials made this structure. NEP89 quenched the two films, and PET-MAD relaxed them, and then, with every mass set to 25 u, melted the middle of the stack at 5000 K, held it at 3200 K for 4.5 ps, cooled it to 1400 K in 9 ps and then to 100 K, and relaxed it. r²SCAN in our DFT code at 500 eV (PAW, Γ point, dipole correction) then relaxed it for up to 12 steps, towards 0.12 eV/Å. Atoms tagged 0 stayed where the potentials put them, and those tagged 2 moved as one body. The undoped stacks' and crystalline oxides' values were calculated beforehand in our DFT code, with the same PAW files. A threshold shift is the vacuum step of a blank, which is the same stack with a layer of HfO₂, less this stack's. The learned potential is poor for open 4f shells, so it melted Y in place of Sm, and only the DFT relaxation tells the two apart. There Sm is trivalent, with its 4f electrons held in the core, so their levels are left out of the gap.", "check_against_measurements": "This method missed its check: for six elements, differences between mean shifts were 0.32 V off, where 0.25 was allowed and predicting no change gives 0.44. That supports a large change's direction, and not its size. The other quantities are unchecked. No measured shift was compared for Sm.", "limits": "There is no silicon channel, gate metal or fixed charge, and the layer was put at the interface by hand. The potentials have no explicit long-range electrostatics. PET-MAD's energies favour large dipoles more than r²SCAN's do, so it probably exaggerates differences between layers. The slab's free faces can set its gap. The melt's height is fixed by an assumed volume for each oxide, which the added thickness mostly repeats.", "note": "This is one small glass. Its step scatters from glass to glass by 0.6 to 1.2 V, depending on the layer, so only the mean of many is a prediction. A state's shares are as our DFT code divides it among the atoms, and another division would give other shares.", "caution": "Some of these results are doubtful; see the notes after them.", "zero_of_the_shifts": "The blank only adds HfO₂ to HfO₂, which should shift nothing, yet its vacuum step lies 0.26 ± 0.05 V from that of the stack with no layer, for an unknown cause. So the zero of these shifts is unsure by about that much, and those from the blank were mostly more negative than the measured ones.", "threshold_shift_of_all_cells_V": {"mean": -0.612, "standard_error": 0.08, "cells": 127, "mean_from_the_stack_with_no_layer": -0.344}, "r2SCAN": {"vacuum_step_hafnia_less_silica_eV": -0.096, "slab_gap_eV": 3.76, "highest_filled_state_shares": {"Si": 0.0, "O": 0.94, "Hf": 0.05, "Sm": 0.0}, "lowest_empty_state_shares": {"Si": 0.19, "O": 0.64, "Hf": 0.03, "Sm": 0.14}, "threshold_shift_V": -1.688, "largest_force_left_eV_per_angstrom": 0.051, "dopants": {"Sm": {"effective_coordination_number": 5.61, "oxygen_bond_angstrom": 2.34, "share_of_its_oxygens_on_Si": 0.52, "share_of_its_oxygens_on_Hf": 0.58}}, "Si_O_Si_bridges": 40, "oxygens_on_one_Si": 16, "O_O_bonds": 0}, "structure_from_the_learned_potentials": {"cell_angstrom": [10.5, 10.5, 29.0], "elements": "Si Si Si O O Si O Si O O O O O Si O Si O Si O O O Si O O Si O O O O O Si Si Si O Si Si O Si O O O O Si O Si O O O O O Si Si O O O Si Si O O O Si O O Si O O O O O O O O O O Hf O Hf Hf Hf O O Hf O O O O O O Hf Hf O Hf Hf O O Hf Hf O O Hf Hf Hf O O O Hf O Hf O Hf Hf O O O O O Hf O O Hf O O O O O O O O O O Hf O O O O O Hf O O Hf O O O Hf O O O Sm Sm O Sm Sm O O Sm Sm Sm O O O O O O Sm", "tags": "01111111100001010101110111110010001100111110011111000000000100001001011121112222112112211221212212122121211122121112112211112121121122212122222111111111111111111111", "positions_angstrom": [[6.223, 4.49, 6.476], [6.506, 4.114, 9.611], [0.351, 2.126, 10.924], [4.318, 3.154, 11.889], [10.185, 7.408, 13.651], [1.438, 4.956, 10.888], [0.826, 5.038, 9.396], [10.319, 7.427, 12.049], [1.335, 3.4, 11.364], [4.187, 0.811, 5.826], [7.568, 8.087, 5.928], [6.368, 3.982, 8.004], [7.666, 4.291, 5.728], [6.414, 8.72, 11.864], [9.73, 7.758, 7.409], [5.305, 1.98, 11.317], [4.166, 2.169, 8.02], [0.572, 1.056, 13.636], [9.373, 4.705, 7.663], [0.996, 0.73, 10.356], [7.586, 9.288, 12.829], [3.086, 8.18, 15.662], [4.89, 8.663, 6.281], [2.922, 8.605, 14.1], [7.699, 5.242, 14.628], [7.725, 4.967, 10.273], [6.544, 7.129, 11.503], [5.82, 1.193, 12.617], [3.679, 10.112, 8.119], [10.27, 10.38, 7.136], [6.921, 9.451, 8.906], [9.988, 9.17, 8.15], [6.169, 7.696, 6.736], [6.127, 0.39, 8.301], [7.728, 6.029, 11.519], [4.368, 4.72, 11.52], [9.416, 6.224, 5.379], [9.2, 7.764, 5.874], [9.846, 2.916, 9.886], [2.994, 5.374, 10.948], [3.808, 9.437, 16.399], [9.05, 6.892, 11.239], [1.295, 9.568, 10.345], [8.571, 9.499, 8.827], [10.389, 3.931, 8.675], [6.521, 9.529, 10.459], [10.094, 1.721, 12.34], [1.929, 0.502, 13.029], [0.963, 6.265, 11.76], [9.888, 0.091, 14.22], [9.216, 4.729, 6.033], [3.746, 9.859, 6.499], [6.428, 7.874, 8.36], [5.076, 3.48, 5.871], [2.205, 9.547, 5.959], [0.645, 10.102, 5.803], [0.906, 2.618, 6.134], [0.977, 9.071, 8.77], [0.717, 1.18, 5.331], [5.239, 4.927, 10.188], [3.995, 2.358, 6.4], [5.842, 6.102, 6.438], [2.51, 2.918, 6.008], [4.596, 0.791, 8.782], [4.418, 1.003, 10.368], [0.59, 2.769, 7.754], [10.373, 3.712, 5.457], [0.19, 8.857, 11.379], [10.183, 8.895, 5.108], [4.968, 8.887, 12.541], [6.477, 2.656, 10.389], [4.678, 5.614, 12.822], [9.695, 4.732, 22.07], [0.896, 0.914, 16.9], [4.472, 4.635, 18.48], [7.82, 1.048, 20.229], [0.946, 0.597, 22.363], [6.195, 8.505, 23.46], [2.691, 3.258, 23.462], [6.195, 9.979, 22.071], [6.098, 3.215, 18.122], [9.667, 1.554, 19.557], [6.195, 2.006, 21.877], [4.018, 3.948, 16.464], [7.697, 6.724, 15.356], [4.443, 1.962, 23.835], [0.945, 1.967, 23.835], [4.415, 0.674, 20.182], [6.044, 1.907, 19.656], [9.695, 3.26, 23.462], [2.696, 9.982, 22.076], [0.899, 4.866, 18.51], [6.192, 3.257, 23.462], [9.352, 8.692, 16.783], [0.945, 7.215, 23.836], [9.698, 8.509, 23.464], [4.202, 9.945, 18.297], [2.695, 2.009, 21.877], [5.964, 0.484, 18.058], [4.445, 0.595, 22.362], [4.443, 5.843, 22.355], [7.904, 10.107, 17.602], [6.198, 7.255, 21.873], [1.065, 4.001, 16.489], [7.941, 1.962, 23.833], [0.647, 9.531, 17.491], [1.122, 6.016, 20.185], [2.812, 2.008, 19.817], [7.946, 7.212, 23.829], [0.944, 5.848, 22.359], [6.151, 7.149, 19.782], [0.941, 4.409, 23.889], [7.841, 6.164, 20.064], [4.494, 3.253, 20.028], [2.432, 3.456, 18.525], [4.443, 4.403, 23.883], [2.399, 2.369, 16.428], [4.496, 8.446, 19.567], [9.701, 2.011, 21.878], [2.696, 8.507, 23.462], [2.802, 5.977, 18.188], [1.561, 7.965, 16.205], [10.255, 6.1, 17.464], [7.148, 8.424, 18.504], [7.943, 4.404, 23.884], [5.949, 5.961, 18.114], [9.697, 9.982, 22.075], [10.117, 3.366, 18.861], [8.511, 1.57, 17.684], [6.194, 4.729, 22.07], [2.734, 7.253, 19.728], [2.134, 8.987, 18.754], [4.446, 7.21, 23.829], [2.694, 7.258, 21.875], [9.706, 7.261, 21.876], [4.407, 5.972, 20.23], [7.944, 5.844, 22.358], [9.114, 4.642, 15.186], [2.692, 4.731, 22.074], [7.945, 0.593, 22.362], [4.447, 9.652, 23.887], [7.944, 9.654, 23.888], [0.947, 9.657, 23.892], [4.246, 5.259, 14.915], [7.835, 2.275, 14.919], [2.681, 8.974, 10.852], [6.288, 4.506, 15.04], [0.576, 5.922, 15.344], [7.989, 0.996, 13.3], [0.924, 2.224, 14.702], [9.68, 2.65, 16.159], [8.618, 8.665, 14.714], [4.182, 6.978, 15.771], [9.742, 10.127, 18.787], [3.235, 7.48, 12.299], [3.896, 0.099, 13.69], [8.189, 6.616, 17.698], [2.414, 5.519, 14.274], [3.956, 1.648, 15.256], [7.774, 5.307, 12.971], [3.228, 1.181, 17.974], [1.043, 1.07, 20.202], [7.335, 10.194, 15.686], [6.009, 2.338, 16.133]]}, "structure_after_r2SCAN": {"cell_angstrom": [10.5, 10.5, 29.0], "elements": "Si Si Si O O Si O Si O O O O O Si O Si O Si O O O Si O O Si O O O O O Si Si Si O Si Si O Si O O O O Si O Si O O O O O Si Si O O O Si Si O O O Si O O Si O O O O O O O O O O Hf O Hf Hf Hf O O Hf O O O O O O Hf Hf O Hf Hf O O Hf Hf O O Hf Hf Hf O O O Hf O Hf O Hf Hf O O O O O Hf O O Hf O O O O O O O O O O Hf O O O O O Hf O O Hf O O O Hf O O O Sm Sm O Sm Sm O O Sm Sm Sm O O O O O O Sm", "tags": "01111111100001010101110111110010001100111110011111000000000100001001011121112222112112211221212212122121211122121112112211112121121122212122222111111111111111111111", "positions_angstrom": [[6.223, 4.49, 6.476], [6.516, 4.13, 9.605], [0.444, 2.183, 10.867], [4.253, 3.212, 11.808], [10.113, 7.495, 13.544], [1.468, 5.016, 10.813], [0.845, 5.061, 9.324], [10.3, 7.48, 11.956], [1.421, 3.453, 11.267], [4.187, 0.811, 5.826], [7.568, 8.087, 5.928], [6.368, 3.982, 8.004], [7.666, 4.291, 5.728], [6.408, 8.758, 11.834], [9.73, 7.758, 7.409], [5.235, 2.031, 11.288], [4.166, 2.169, 8.02], [0.612, 1.169, 13.598], [9.373, 4.705, 7.663], [1.026, 0.782, 10.277], [7.606, 9.434, 12.681], [2.985, 8.309, 15.654], [4.89, 8.663, 6.281], [2.786, 8.692, 14.093], [7.603, 5.365, 14.55], [7.747, 4.976, 10.235], [6.572, 7.173, 11.464], [5.747, 1.26, 12.585], [3.679, 10.112, 8.119], [10.27, 10.38, 7.136], [6.913, 9.453, 8.894], [9.988, 9.17, 8.15], [6.169, 7.696, 6.736], [6.127, 0.39, 8.301], [7.75, 6.072, 11.457], [4.373, 4.78, 11.478], [9.416, 6.224, 5.379], [9.2, 7.764, 5.874], [9.856, 2.945, 9.887], [3.015, 5.443, 10.874], [3.726, 9.589, 16.333], [9.051, 6.948, 11.115], [1.337, 9.623, 10.31], [8.571, 9.499, 8.827], [10.389, 3.931, 8.675], [6.436, 9.547, 10.415], [10.201, 1.858, 12.285], [1.922, 0.57, 12.949], [0.927, 6.292, 11.679], [9.872, 0.278, 14.173], [9.216, 4.729, 6.033], [3.746, 9.859, 6.499], [6.428, 7.874, 8.36], [5.076, 3.48, 5.871], [2.205, 9.547, 5.959], [0.645, 10.102, 5.803], [0.906, 2.618, 6.134], [0.977, 9.071, 8.77], [0.717, 1.18, 5.331], [5.256, 4.963, 10.149], [3.995, 2.358, 6.4], [5.842, 6.102, 6.438], [2.51, 2.918, 6.008], [4.596, 0.791, 8.782], [4.378, 1.035, 10.347], [0.59, 2.769, 7.754], [10.373, 3.712, 5.457], [0.224, 8.91, 11.328], [10.183, 8.895, 5.108], [5.01, 8.883, 12.598], [6.47, 2.676, 10.402], [4.726, 5.639, 12.776], [9.506, 4.863, 22.008], [0.78, 1.012, 16.84], [4.301, 4.742, 18.446], [7.642, 1.159, 20.167], [0.757, 0.728, 22.301], [6.006, 8.636, 23.398], [2.502, 3.39, 23.401], [6.006, 10.11, 22.009], [5.936, 3.346, 18.116], [9.484, 1.731, 19.527], [6.005, 2.138, 21.816], [3.866, 4.116, 16.413], [7.504, 6.88, 15.169], [4.254, 2.093, 23.774], [0.755, 2.098, 23.774], [4.224, 0.786, 20.13], [5.862, 2.039, 19.628], [9.505, 3.392, 23.401], [2.507, 10.113, 22.015], [0.775, 4.999, 18.444], [6.002, 3.388, 23.4], [9.201, 8.814, 16.807], [0.756, 7.346, 23.774], [9.508, 8.64, 23.402], [4.053, 10.07, 18.27], [2.506, 2.14, 21.815], [5.809, 0.596, 18.055], [4.255, 0.726, 22.3], [4.253, 5.974, 22.294], [7.748, 10.211, 17.641], [6.008, 7.386, 21.812], [1.001, 4.135, 16.421], [7.751, 2.093, 23.772], [0.5, 9.672, 17.478], [0.961, 6.123, 20.128], [2.638, 2.129, 19.76], [7.756, 7.343, 23.767], [0.755, 5.979, 22.298], [5.972, 7.248, 19.721], [0.751, 4.54, 23.827], [7.651, 6.243, 20.003], [4.306, 3.368, 20.003], [2.298, 3.586, 18.477], [4.254, 4.534, 23.822], [2.356, 2.51, 16.375], [4.328, 8.552, 19.505], [9.511, 2.142, 21.817], [2.506, 8.638, 23.4], [2.638, 6.122, 18.125], [1.456, 8.143, 16.196], [10.203, 6.275, 17.417], [6.973, 8.532, 18.481], [7.754, 4.536, 23.823], [5.745, 6.082, 18.048], [9.508, 10.113, 22.014], [9.954, 3.489, 18.709], [8.263, 1.72, 17.623], [6.004, 4.86, 22.008], [2.565, 7.375, 19.677], [1.983, 9.141, 18.73], [4.257, 7.341, 23.767], [2.504, 7.39, 21.814], [9.516, 7.392, 21.815], [4.219, 6.086, 20.171], [7.754, 5.975, 22.296], [8.968, 4.825, 15.258], [2.502, 4.862, 22.012], [7.755, 0.724, 22.301], [4.258, 9.783, 23.825], [7.754, 9.785, 23.826], [0.758, 9.788, 23.831], [4.227, 5.379, 14.901], [7.843, 2.394, 14.705], [2.737, 9.072, 10.787], [6.221, 4.595, 14.968], [0.536, 6.068, 15.265], [8.022, 1.239, 12.969], [1.007, 2.338, 14.642], [9.622, 2.72, 16.109], [8.524, 8.854, 14.666], [4.075, 7.105, 15.755], [9.585, 10.319, 18.751], [3.198, 7.503, 12.305], [3.909, 0.162, 13.753], [8.045, 6.667, 17.619], [2.449, 5.679, 14.111], [3.924, 1.794, 15.269], [7.811, 5.324, 12.896], [3.089, 1.306, 17.925], [0.851, 1.233, 20.137], [7.152, 10.376, 15.734], [6.07, 2.286, 16.117]]}, "notes_on_the_results": {"known_limit": "Where our DFT code holds a lanthanide's 4f shell in the core, it uses pslibrary's PAW files with an added f projector. That projector was set by agreement with VASP, so a repeat in VASP isn't wholly independent. "}, "run_times": ["melt and quench of 2 cells with the learned potential PET-MAD, 64 runs (164 atoms): 2,172 to 5,386 s each on 4 vCPUs (AMD EPYC, Intel Xeon).", "r²SCAN relaxation in our DFT code, 128 runs (164 atoms): 154 to 1,190 s each on 16 vCPUs (AMD EPYC, Intel Xeon).", "HSE06 single point in our DFT code, 4 runs (164 atoms): 457 to 624 s each on 16 vCPUs (AMD EPYC)."]}